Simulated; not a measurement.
{"formula": "Mg2CoRuSb2", "space_group": "Ibam", "property": "relaxed structure and formation energy", "method": {"name": "r²SCAN", "program": "dft", "known_error": "On magnetic metals in our tests, it missed measured formation enthalpies by 0.08 eV per atom and volumes by 2% on average. Its competing phases and elements may have used any of our builds. Put on one zero, their energies agreed within 0.13 meV per atom in nine of ten, but about one magnetic run in fifty ended in another state."}, "notes": ["A learned potential took the relaxation's first steps, and DFT finished it. No distortion of lower symmetry was looked for, except any that an order of spins or orbitals brings, so the crystal may be unstable against one.", "The values with spin–orbit coupling rest on a further run, with no atom moved and the spins started along c. All the others leave it out.", "The hull is built from a list of measured and predicted phases of these elements, in the same method. Most of those were relaxed by a learned potential and then loosely by DFT, which in a few left the potential's cell as it was.", "In our tests the cohesive energies of 22 transition metals missed by 0.4 eV per atom on average, and a compound carries its elements' errors in proportion.", "The states at the Fermi level are averaged over about 0.1 eV.", "Our list of phases has no other structure of this formula, so none was compared.", "r²SCAN puts the magnetic metals Cr, Fe and Co too low in energy beside many of their compounds, so one that has been made can seem unstable, most of all where that element is among its competing phases. In our tests, the formation energies of CoSb, Co₂P, Zr₂Co, HfCo₂, FeGe, FeSi and Cr₃Si lay about 0.1 to 0.2 eV per atom above measured ones, but those of Pt's alloys with Cr or Fe (CrPt₃, FePt, FePt₃ and Fe₃Pt) lay about as far below.", "r²SCAN can give a metal moments that are too large, or that the real one lacks, and can choose the wrong order."], "caution": "Some of these results are doubtful; see the notes after them.", "structure": {"cell": {"a": 5.987, "b": 12.379, "c": 6.104}, "sites": [["Mg", "8j", 0.2491, 0.3601, 0], ["Co", "4a", 0, 0, 0.25], ["Ru", "4b", 0.5, 0, 0.25], ["Sb", "8j", 0.2397, 0.1239, 0]], "relaxed_in": "r²SCAN", "before_relaxation": {"source": "a calculated one from the Alexandria database", "space_group": "Ibam", "cell": {"a": 6.023, "b": 12.471, "c": 6.128}, "sites": [["Mg", "8j", 0.2488, 0.3597, 0], ["Co", "4a", 0, 0, 0.25], ["Ru", "4b", 0.5, 0, 0.25], ["Sb", "8j", 0.24, 0.1245, 0]]}}, "values": {"formation_energy_eV_per_atom": -0.273, "energy_above_hull_meV_per_atom": 73, "cohesive_energy_eV_per_atom": 3.53, "band_gap_eV": 0.0, "states_at_fermi_level_per_eV_per_atom": 0.52, "unenhanced_sommerfeld_coefficient_mJ_per_K2_per_mol_of_atoms": 1.23, "density_g_per_cm3": 6.64, "volume_Å3_per_atom": 18.85, "magnetic_order": "antiferromagnetic", "kind_of_order_is_decided_in_this_method": false, "net_moment_μB_per_formula_unit": 0.0, "formation_energy_with_spin_orbit_eV_per_atom": -0.271, "band_gap_with_spin_orbit_eV": 0.0, "states_at_fermi_level_with_spin_orbit_per_eV_per_atom": 0.52, "dimensions_of_bonding": 3, "is_polar": false, "nearest_neighbours_Å": {"Co–Sb": 2.6, "Ru–Sb": 2.67, "Mg–Ru": 2.75}, "neighbours": {"Mg": "2 Ru at 2.75 Å, 2 Co at 2.75 Å and 5 Sb (1 at 2.92, 1 at 2.94 and 3 at 3.06 Å) [1 more Sb at 3.27 Å]", "Co": "4 Sb at 2.60 Å, 4 Mg at 2.75 Å, 2 Ru at 2.99 Å and 2 Co at 3.05 Å", "Ru": "4 Sb at 2.67 Å, 4 Mg at 2.75 Å, 2 Co at 2.99 Å and 2 Ru at 3.05 Å", "Sb": "2 Co at 2.60 Å, 2 Ru at 2.67 Å and 5 Mg (1 at 2.92, 1 at 2.94 and 3 at 3.06 Å) [1 more Mg at 3.27 Å]"}, "lowest_mixture_of_other_formulas": [{"formula": "MgRuSb", "space_group": "P4/nmm", "share_of_atoms": 0.4, "formation_energy_eV_per_atom": -0.364, "structure_is_from": "Alexandria"}, {"formula": "Mg3Sb2", "space_group": "Ia-3", "share_of_atoms": 0.333, "formation_energy_eV_per_atom": -0.517, "structure_is_from": "the Materials Project"}, {"formula": "Co", "share_of_atoms": 0.167}, {"formula": "RuSb2", "space_group": "Pnnm", "share_of_atoms": 0.1, "formation_energy_eV_per_atom": -0.286, "structure_is_from": "the Materials Project"}], "energy_above_that_mixture_meV_per_atom": 73}, "notes_on_the_results": {"notes": ["The formation energy is relative to hcp Mg, ferromagnetic fcc Co (lower in r²SCAN than its usual form), hcp Ru and rhombohedral Sb.", "The Mg₃Sb₂ in the mixture lies 21 meV per atom below its usual form, which is in space group P-3m1 (COD 1539534).", "The magnetic order is undecided, since the lowest states are too close to rank with confidence."]}, "run_times": {"relaxation_and_ground_state": ["The learned potential PET-OMat, first guess at the structure, which DFT may not use (12 atoms): 13 s on 4 vCPUs (AMD EPYC).", "r²SCAN single point, 4 runs (12 atoms): from 11 s (128 k-points, light settings) to 25 s (128 k-points, spin-polarised, light settings) on 4 vCPUs (AMD EPYC), summing to 68 s.", "r²SCAN single point, 11 runs (spin-polarised): from 12 s (24 atoms, 64 k-points, light settings) to 62 s (24 atoms, 240 k-points) on 16 vCPUs (AMD EPYC), summing to 5.0 min.", "r²SCAN relaxation, 3 runs (spin-polarised): from 23 s (12 atoms, 200 k-points, 5 steps) to 2.1 min (24 atoms, 240 k-points, 5 steps) on 16 vCPUs (AMD EPYC), summing to 3.4 min.", "r²SCAN single point (24 atoms, 64 k-points, spin-polarised, light settings): 21 s on 16 vCPUs (AMD EPYC).", "r²SCAN single point with band energies (24 atoms, 240 k-points, bands at 154 k-points, spin-polarised): 2.2 min on 16 vCPUs (AMD EPYC).", "r²SCAN single point with density of states (24 atoms, 60 k-points, 480-point k-mesh for the density of states, spin-polarised): 73 s on 16 vCPUs (AMD EPYC).", "r²SCAN+SOC single point with density of states (24 atoms, 60 k-points, 480-point k-mesh for the density of states): 3.9 min on 16 vCPUs (AMD EPYC).", "Together these used 4.4 vCPU-hours."]}}